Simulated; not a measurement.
{"material": "amorphous Si₆₃Al₃₂Ca₅ oxide", "family": "silicate glasses and oxynitrides", "design": {"base": "Si", "second": "Al", "second_percent": 32, "third": "Ca", "third_percent": 5, "fourth": null, "fourth_percent": 0, "nitrogen": 0}, "nominal_atomic_percent": {"Al": 11.47, "Ca": 1.79, "O": 64.16, "Si": 22.58}, "method": "One cell of this glass, which learned potentials quenched from the melt and DFT then relaxed. One cell's values scatter about the glass's. Springs kept the hot anions from pairing. So fast a quench leaves more disorder than a real glass has, and the composition may really crystallise or unmix. VASP then calculated the cells in r²SCAN+rVV10 at one k-point, without spin. A cell counts as relaxed if no force is over 0.15 eV/Å. A learned potential proposes how the ions follow a strain or a field, and directions in which it slides are pinned. That can leave one cell's modulus a fifth too high. The moduli are Voigt's averages, an upper bound. Neighbours are counted within 1.32 times the cation's usual distance to its three nearest anions, and their means are over the cations. The mean bond length averages each kind of bond's median. The formation energy is from the elements' crystals and molecules, whose runs had their own cutoff and k-meshes, with no correction. The electrons' responses are plain r²SCAN's. The spectrum is of independent electrons on a finer mesh, with the empty bands raised by HSE06's shift. Tauc's line is fitted where α is 30,000 to 200,000 per cm, and no gap is given where it ends well below the cells' lowest transitions. The index is at 633 nm, from ε∞ in a finite field, with that spectrum's dispersion.", "check_against_measurements": {"summary": "Against measurements on dense films and bulk glasses of oxides and oxynitrides, this method's mean error, and its root-mean-square error in a change, were: density 1% low and 5% (45 cases); Young's modulus 18% low and 21% (29 cases); index 1% high and 3% (34 cases); dielectric constant κ 3% low and 37% (76 cases); Tauc gap 13% low and 23% (31 cases, and 1 with no value). Over amorphous materials of all sorts, they were 1% high and 2% for 50 bond lengths, and 1% high and 13% for 53 coordination numbers. No formation energy or thermal conductivity was compared.", "properties": {"density": {"bar": "met", "least_change_taken_as_resolved": "12%"}, "Young's modulus": {"bar": "missed, with an error in a change of 21% (23% among films), against a bar of 11% and 64% for predicting no change", "least_change_taken_as_resolved": "26%"}, "refractive index": {"bar": "missed, with an error in a change of 4.1% among films, against a bar of 3.5% and 19% for predicting no change", "least_change_taken_as_resolved": "7%"}, "dielectric constant κ": {"bar": "missed, with an error in a change of 37% (45% among films), against a bar of 15% and 90% for predicting no change", "least_change_taken_as_resolved": "45%"}, "Tauc gap": {"bar": "missed, with an error in a change of 23%, against a bar of 9% and 39% for predicting no change", "least_change_taken_as_resolved": "26%"}, "mean bond length": {"bar": "missed, with an error in a change of 2.7% among films, against a bar of 2% and 22% for predicting no change", "least_change_taken_as_resolved": "4%"}, "mean coordination number": {"bar": "missed, with an error in a change of 13% (15% among films), against a bar of 10% and 69% for predicting no change", "least_change_taken_as_resolved": "17%"}}}, "atoms_in_the_cell": {"Al": 12, "Ca": 2, "O": 66, "Si": 23}, "density_g_per_cm3": 2.308, "youngs_modulus_gpa": 64.729, "mean_coordination": 4.135, "mean_bond_length_angstrom": 1.741, "formation_energy_ev_per_atom": -3.015, "static_dielectric_constant": 4.852, "refractive_index": 1.497, "tauc_gap_ev": 6.532, "bulk_modulus_gpa": 40.297, "shear_modulus_gpa": 26.264, "electronic_dielectric_constant": 2.215, "hse06_gap_between_levels_at_gamma_ev": 5.045, "failures": [], "structure_from_the_learned_potential": {"cubic_cell_side_angstrom": 11.532, "positions_angstrom": {"Al": [[3.777, 7.599, 7.544], [5.033, 6.89, 1.862], [4.487, 5.424, 10.441], [8.865, 10.91, 6.963], [2.609, 10.337, 5.938], [1.054, 4.651, 9.745], [2.258, 8.318, 1.477], [1.386, 11.184, 10.234], [1.345, 8.818, 8.29], [7.31, 5.258, 6.825], [4.943, 0.241, 1.864], [7.027, 0.954, 0.332]], "Ca": [[5.948, 4.02, 1.996], [10.867, 8.044, 11.414]], "O": [[11.524, 0.352, 2.762], [8.354, 10.555, 2.52], [6.655, 5.944, 5.444], [8.467, 0.051, 0.122], [2.306, 7.331, 8.704], [3.346, 0.119, 6.811], [0.86, 0.22, 0.235], [11.466, 8.848, 7.288], [0.92, 7.22, 1.67], [5.564, 10.742, 9.193], [3.286, 9.689, 4.512], [0.515, 6.361, 10.275], [9.773, 2.078, 8.347], [7.079, 0.398, 4.506], [10.588, 10.087, 1.107], [3.787, 8.134, 2.364], [6.027, 10.773, 6.53], [5.696, 8.506, 7.823], [4.798, 1.655, 9.672], [0.483, 4.602, 1.11], [2.681, 7.832, 11.358], [7.937, 1.034, 6.793], [0.245, 3.328, 10.463], [0.646, 0.783, 9.142], [6.608, 2.561, 11.396], [1.261, 4.411, 8.082], [0.417, 2.159, 6.926], [7.894, 10.059, 8.103], [4.884, 3.076, 3.557], [0.436, 5.362, 3.536], [6.682, 1.014, 2.082], [5.355, 1.765, 6.203], [3.644, 1.313, 2.082], [5.426, 4.205, 9.697], [0.878, 9.511, 9.827], [7.929, 4.822, 2.098], [7.259, 6.28, 8.195], [10.696, 2.292, 1.247], [4.752, 6.685, 9.111], [8.578, 8.946, 0.308], [1.569, 9.836, 1.857], [4.253, 6.732, 6.1], [6.359, 7.873, 1.297], [10.537, 11.414, 7.385], [8.139, 3.763, 6.931], [5.078, 5.983, 3.379], [5.43, 0.063, 0.098], [2.788, 9.085, 7.216], [6.772, 8.056, 10.167], [3.038, 2.768, 7.033], [0.905, 10.626, 5.626], [8.258, 6.458, 11.484], [10.139, 6.327, 1.664], [2.221, 3.36, 3.082], [4.863, 5.695, 0.581], [1.359, 4.084, 5.496], [3.115, 1.506, 4.688], [7.196, 2.354, 8.91], [9.117, 1.447, 3.181], [3.138, 11.15, 10.227], [11.267, 2.815, 3.798], [9.652, 10.028, 5.676], [5.145, 10.351, 2.752], [5.515, 8.252, 4.371], [9.618, 4.312, 0.05], [2.715, 5.316, 10.317]], "Si": [[4.44, 9.183, 3.574], [4.614, 0.116, 10.147], [8.982, 10.354, 1.029], [2.074, 6.863, 10.263], [6.244, 7.305, 8.86], [3.687, 1.543, 6.2], [8.899, 5.396, 1.031], [0.141, 5.879, 2.048], [1.524, 3.364, 6.918], [0.468, 10.94, 1.525], [5.976, 2.746, 9.908], [5.326, 6.677, 4.848], [11.136, 10.092, 6.335], [7.858, 0.451, 3.111], [7.401, 7.817, 0.119], [11.031, 3.561, 0.318], [10.68, 1.734, 2.763], [0.967, 3.874, 3.962], [11.196, 1.282, 8.037], [6.296, 10.052, 7.96], [8.312, 2.412, 7.776], [6.479, 0.673, 5.953], [3.506, 2.356, 3.336]]}}, "structure_relaxed_by_dft": {"cubic_cell_side_angstrom": 11.485, "positions_angstrom": {"Al": [[3.76, 7.571, 7.512], [5.013, 6.842, 1.855], [4.468, 5.388, 10.383], [8.822, 10.853, 6.914], [2.607, 10.312, 5.919], [1.041, 4.624, 9.724], [2.265, 8.29, 1.464], [1.379, 11.117, 10.204], [1.33, 8.776, 8.249], [7.326, 5.257, 6.8], [4.937, 0.254, 1.856], [7.009, 0.967, 0.308]], "Ca": [[5.922, 3.977, 1.992], [10.815, 8.022, 11.346]], "O": [[0.0, 0.349, 2.778], [8.321, 10.515, 2.502], [6.645, 5.928, 5.429], [8.453, 0.07, 0.102], [2.291, 7.297, 8.664], [3.325, 0.134, 6.821], [0.869, 0.246, 0.242], [11.409, 8.8, 7.242], [0.926, 7.196, 1.638], [5.55, 10.704, 9.153], [3.311, 9.682, 4.499], [0.506, 6.333, 10.244], [9.736, 2.043, 8.346], [7.018, 0.394, 4.48], [10.561, 10.054, 1.09], [3.782, 8.099, 2.36], [5.992, 10.727, 6.494], [5.649, 8.468, 7.78], [4.737, 1.651, 9.639], [0.466, 4.567, 1.116], [2.708, 7.795, 11.309], [7.912, 1.022, 6.753], [0.258, 3.275, 10.424], [0.672, 0.745, 9.084], [6.564, 2.571, 11.341], [1.195, 4.425, 8.051], [0.418, 2.15, 6.892], [7.867, 9.995, 8.062], [4.885, 3.035, 3.573], [0.43, 5.369, 3.524], [6.665, 1.028, 2.058], [5.327, 1.781, 6.204], [3.619, 1.304, 2.082], [5.401, 4.19, 9.598], [0.853, 9.445, 9.801], [7.888, 4.798, 2.082], [7.252, 6.272, 8.174], [10.623, 2.266, 1.256], [4.718, 6.656, 9.069], [8.545, 8.915, 0.297], [1.586, 9.806, 1.855], [4.222, 6.693, 6.072], [6.336, 7.836, 1.313], [10.491, 11.359, 7.334], [8.118, 3.748, 6.927], [5.039, 5.937, 3.367], [5.415, 0.068, 0.097], [2.772, 9.056, 7.188], [6.71, 8.053, 10.133], [3.024, 2.79, 7.048], [0.909, 10.587, 5.586], [8.208, 6.429, 11.406], [10.088, 6.31, 1.631], [2.226, 3.369, 3.065], [4.85, 5.654, 0.569], [1.373, 4.09, 5.478], [3.078, 1.518, 4.699], [7.151, 2.278, 8.87], [9.084, 1.441, 3.216], [3.124, 11.053, 10.205], [11.227, 2.822, 3.796], [9.601, 9.982, 5.617], [5.158, 10.31, 2.725], [5.518, 8.213, 4.353], [9.57, 4.283, 0.028], [2.698, 5.278, 10.276]], "Si": [[4.449, 9.147, 3.555], [4.587, 0.103, 10.108], [8.955, 10.321, 1.014], [2.069, 6.834, 10.221], [6.21, 7.28, 8.826], [3.662, 1.562, 6.21], [8.85, 5.372, 1.004], [0.132, 5.866, 2.028], [1.505, 3.374, 6.904], [0.479, 10.907, 1.527], [5.935, 2.73, 9.846], [5.307, 6.637, 4.831], [11.088, 10.044, 6.28], [7.82, 0.455, 3.103], [7.362, 7.792, 0.117], [10.975, 3.521, 0.314], [10.637, 1.729, 2.779], [0.973, 3.885, 3.948], [11.156, 1.261, 8.002], [6.266, 10.004, 7.918], [8.285, 2.388, 7.754], [6.44, 0.683, 5.93], [3.49, 2.347, 3.34]]}}, "run_times": ["melt and quench on the learned potential PET-MAD-S 1.6 (with VASP's single points, to correct its pressure), 6 runs (98 to 103 atoms): 6,638 to 7,447 s each on 4 vCPUs (AMD EPYC).", "r²SCAN+rVV10 relaxation in VASP, 6 runs (98 to 103 atoms): 307 to 793 s each on 16 vCPUs (AMD EPYC, Intel Xeon).", "r²SCAN response to a field in VASP, 4 runs (98 to 103 atoms): 1,073 to 1,875 s each on 16 vCPUs (AMD EPYC).", "r²SCAN+rVV10 force constants in VASP, 4 runs (98 to 103 atoms): 464 to 799 s each on 16 vCPUs (AMD EPYC).", "r²SCAN+rVV10 elastic constants in VASP, 6 runs (98 to 103 atoms): 690 to 1,431 s each on 16 vCPUs (AMD EPYC, Intel Xeon).", "HSE06 levels in VASP, 4 runs (98 to 103 atoms): 157 to 206 s each on 16 vCPUs (AMD EPYC).", "r²SCAN optical spectrum in VASP, 4 runs (98 to 103 atoms): 373 to 742 s each on 16 vCPUs (AMD EPYC, Intel Xeon)."]}